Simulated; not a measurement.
{"formula": "FeTiO3", "space_group": "R-3", "property": "how the gap and the moments change with volume and pressure", "method": {"name": "a calculation under pressure, starting from the crystal as relaxed in rev-vdW-DF2", "program": "VASP 6.6.1", "run_in": "rev-vdW-DF2", "as_run": ["VASP calculated the response to pressure, in rev-vdW-DF2."], "in_general": "The crystal is held at 2% less and more volume, or 1% if its gap is narrow, with its shape and atoms relaxed, in the ground state's own method and magnetic order. The gap is that method's own, and not a hybrid's. No slope counts where the two sides differ widely, as when another band edge or spin state takes over. Our DFT code or VASP gives each cell's forces, stress, moments and levels. Our DFT code relaxes the atoms, and our own scripts do so for VASP, whose stress they correct for its cutoff. They also choose the cells and take differences.", "caveats": ["The ground state's runs didn't search the filling of the open d or f shell, so a state of lower energy, perhaps with a gap, may have been missed."]}, "values": {"gap's_slope_with_the_logarithm_of_the_volume_in_eV": null, "gap's_slope_with_pressure_in_meV_per_GPa": null, "least_direct_gap's_slope_with_the_logarithm_of_the_volume_in_eV": null, "growth_of_the_moments_for_1%_more_volume_in_%": 0.01, "bulk_modulus_under_hydrostatic_pressure_in_GPa": 191}, "structure": {"cell": {"a": 5.055, "c": 13.959}, "sites": [["Fe", "6c", 0, 0, 0.1484], ["Ti", "6c", 0, 0, 0.352], ["O", "18f", 0.0165, 0.3643, 0.9201]], "relaxed_in": "rev-vdW-DF2", "starting_structure": "a measured one from the Crystallography Open Database"}, "notes_on_the_results": {"notes": ["VASP calculated the response to pressure, in rev-vdW-DF2.", "Under pressure: with 2% less and more volume (steps of 0.02 in ln V), and the shape and atoms relaxed, in the same magnetic order, the pressure changes by +4.01 and −3.65 GPa, which is a bulk modulus of 191 GPa. Each 1% of volume changes a by 0.27% and c by 0.45%.", "The integral of the spin density's size, which is 0.81 μB per atom, changes by −0.04% when squeezed and by +0.01% when stretched, so d ln m/d ln V is 0.01. The net moment doesn't change."]}, "run_times": {"this_calculation": ["The learned potential PET-OMat, finite-difference Hessian to precondition DFT's relaxation, 5 runs (10 atoms): 8 to 17 s each on 4 vCPUs (Intel Xeon), summing to 53 s.", "VASP, rev-vdW-DF2 relaxation in a fixed cell, 5 runs (10 atoms, 10×10×10 k-mesh, spin-polarised): from 7.2 min to 16 min (both of those: 2 steps) on 16 vCPUs, summing to 64 min.", "Together these used 17 vCPU-hours."]}}